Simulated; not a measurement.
{"formula": "PtZnAl4", "space_group": "I4_1/amd", "property": "optical response and colour of a metal", "method": {"name": "r²SCAN", "program": "dft", "known_error": "In our tests on 21 metals, its reflectance near 633 nm missed the measured one by 4 percentage points in the median, but by 19 to 28 in copper, TiN and AuAl₂, and in an earlier test by 38 in VN."}, "notes": ["The spectrum is that of independent particles, without local fields or spin–orbit coupling. The free electrons' damping isn't calculated, but taken as 0.1 eV. The transitions between bands are smeared by 0.1 eV, and their lifetimes, which would smooth peaks and dips, are left out.", "A reflectance is a flat surface's at normal incidence, and the colour is that of its mirror reflection in daylight. They and ε are means over polarisations. The film is free-standing and has that mean ε, and the sunlight is AM1.5G. The sphere is far smaller than the wavelength, and a value for a range is a mean over photon energy. The dip is the lowest clear local minimum from 390 to 750 nm, and its place is only rough.", "The lowest plasmon is taken as the first energy at which ε₁ rises through zero with an ε₂ under 2, or under 5 if that zero is sharp. The strongest peak of energy loss can lie far higher. Over 8 eV ε₁ often grazes zero, so the plasmon can be many eV wide, and another zero could have counted. Its energy hasn't been tested against measurement."], "values": {"unscreened_plasma_energy_of_free_electrons_eV": 6.91, "least_unscreened_plasma_energy_over_polarisations_eV": 6.83, "polarisation_of_plasmon_and_onset": "none, as they are those of the mean ε", "lowest_plasmon_eV": 16.36, "interband_onset_eV": null, "reflectance_percent": {"450 nm": 49, "550 nm": 34, "633 nm": 43, "650 nm": 48}, "permittivity_at_633_nm": {"ε1": -1.9, "ε2": 6.5}, "dip_in_reflectance": {"wavelength_nm": 560, "reflectance_percent": 34}, "interband_ε2": {"0.5 eV": 60, "0.75 eV": 24, "1 eV": 11, "1.25 eV": 6.4, "1.5 eV": 4.7, "2 eV": 6.1, "3 eV": 22, "5 eV": 5.2}, "plasmonic_quality_−ε1/ε2_at_633_nm": 0.3, "colour_CIELAB": {"L*": 67, "a*": 10, "b*": -13, "C*": 17}, "sunlight_absorbed_by_an_opaque_piece_percent": 32, "daylight_through_a_10_nm_film_percent": 45, "width_of_hyperbolic_range_eV": 0.0, "absorption_of_a_small_sphere_in_water_um2_per_um3": {"400 to 700 nm": 18, "700 to 1350 nm": 4.9}, "mean_interband_ε2_from_800_to_2500_nm": 17}, "structure": {"origin_choice": 2, "cell": {"a": 5.905, "c": 11.812}, "sites": [["Pt", "4a", 0, 0.75, 0.125], ["Zn", "4b", 0, 0.25, 0.375], ["Al", "16f", 0.2453, 0, 0]], "relaxed_in": "r²SCAN", "starting_structure": "a calculated one from the Alexandria database"}, "ground_state": {"method": "r²SCAN", "program": "dft", "energy_above_hull_meV_per_atom": 0, "magnetic_order": "none"}, "notes_on_the_results": {"notes": ["The free electrons' plasma energy is 6.91 eV (6.8 across c and 7.1 along c). The mean ε₁ first rises through zero at 2.05 eV, but with an ε₂ of 7.1 that is too damped to count as a plasmon. The lowest zero that is sharp, or has little loss, is the plasmon at 16.36 eV.", "Up to 8 eV, the mean ε₂ of the transitions between bands has a local peak of 22 at 3.0 eV. It is already over 1 at 0.3 eV, the lowest energy that is looked at, so no onset is given. A clear window, in which it stays under 1 just above the plasmon, is looked for only where the plasmon lies under 5 eV.", "At 633 nm, depending on the polarisation, it reflects 41% across c and 46% along c, a contrast of 4 points by the unrounded values.", "Between 0.5 and 5 eV, a small sphere of it in water absorbs with its most prominent peak at 1.88 eV, where its cross-section for each volume is 33 μm² per μm³ and ε is −3.7 + 5.6i for the polarisation that absorbs most. By 5 eV that cross-section has risen further, to 91. The sphere's plasmon needs ε₁ near −3.5 and a small ε₂.", "From 2.99 eV to 3.05 eV, ε₁ is negative for one polarisation and positive for another. But to count as hyperbolic it has to be larger in size than ε₂ in both, and no such range is 0.05 eV wide. Within that stretch it comes nearest at 3.02 eV, where ε is 0.71 + 22i across c and −0.67 + 22i along c.", "The remaining notes are on the crystal's structure and ground state.", "The crystal's relaxation began in space group Fddd with 12 atoms in the primitive cell, and ended within 0.03 Å of the higher symmetry of space group I4_1/amd."]}, "run_times": {"this_property": ["r²SCAN single point with independent-particle optics (12 atoms, 288 k-points, 144-point k-mesh for the optics, 116 bands, k·p interpolation between the k-points): 61 s on 4 vCPUs (AMD EPYC)."]}}